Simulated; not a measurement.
{"formula": "Mg6AuIn", "space_group": "P-6m2", "property": "plasma frequency and Fermi velocity", "method": {"name": "r²SCAN", "program": "The DFT code and BoltzTraP2 26.3.1", "known_error": "In our tests on 28 metals, its plasma frequencies missed the measured ones by 13% in the median and were mostly too high, most of all in the magnets Fe and FeSn, at 1.7 and 2.6 times the measured."}, "notes": ["BoltzTraP2 interpolated the bands from 672 irreducible k-points. The sums over the Fermi surface are at 300 K, without spin–orbit coupling. The plasma frequency is Drude's, unscreened. All electrons are taken to have one mean free path λ, which isn't calculated. Correlations that make electrons heavier are left out."], "values": {"plasma_frequency_eV": 5.55, "rms_fermi_velocity_1e5_m_per_s": 8.79, "resistivity_times_mean_free_path_1e-16_ohm_m2": 14.8, "lowest_plasma_frequency_eV": 5.44, "highest_plasma_frequency_eV": 5.61, "resistivity_times_mean_free_path_along_best_axis_1e-16_ohm_m2": 14.6, "resistivity_times_mean_free_path_along_worst_axis_1e-16_ohm_m2": 15.2}, "structure": {"cell": {"a": 6.213, "c": 4.873}, "sites": [["Mg", "3j", 0.5003, 0.4997, 0], ["Mg", "3k", 0.8403, 0.1597, 0.5], ["Au", "1a", 0, 0, 0], ["In", "1d", "1/3", "2/3", 0.5]], "relaxed_in": "r²SCAN", "starting_structure": "a calculated one from the Open Quantum Materials Database"}, "ground_state": {"method": "r²SCAN", "program": "dft", "energy_above_hull_meV_per_atom": 48, "magnetic_order": "none"}, "notes_on_the_results": {"notes": ["The plasma frequency is 5.61 eV in the ab plane and 5.44 along c, with a root mean square of 5.55. On their own k-mesh, these sums have 0.31 states per eV and atom at the Fermi level.", "The resistivity times λ is 14.6 × 10⁻¹⁶ Ω m² in the ab plane and 15.2 along c, with a harmonic mean of 14.8."]}, "run_times": {"this_property": ["r²SCAN single point with band energies, 2 runs (8 atoms, 392 k-points): 23 s (bands at 60 k-points) and 26 s (bands at 128 k-points) on 4 vCPUs (Intel Xeon).", "r²SCAN single point with band energies, 5 runs (8 atoms, 392 k-points): from 11 s (bands at 270 k-points) to 19 s (bands at 320 k-points) on 16 vCPUs (AMD EPYC), summing to 78 s.", "BoltzTraP2, band interpolation and Boltzmann transport, 4 runs (8 atoms, 5 bands): from 12 s (128 irreducible k-points) to 16 s (672 irreducible k-points) on 4 vCPUs (AMD EPYC), summing to 54 s.", "Together these used 28 vCPU-minutes."]}}